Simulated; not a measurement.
{"formula": "LaS2", "space_group": "Pnma", "property": "self-trapping of a carrier as a small polaron", "of": {"carrier": "hole"}, "method": {"name": "r²SCAN supercell at one k-point, searched from several distortions in PBEsol, with the carrier's self-interaction avoided by taking its energy from an orbital of the distorted, neutral cell and its forces from a run with a twentieth of it, and corrected for the cell's size", "program": "VASP 6.6.1, with our DFT code for the permittivities, and pydefect 0.10.1 for the correction", "known_error": "In 34 cases in oxides and halides, of which only three were free holes, it agreed with measurement on whether a carrier traps itself."}, "notes": ["A starting distortion around a single atom was calculated for S and La."], "values": {"trapping_energy_eV": 0.0}, "structure": {"cell": {"a": 8.185, "b": 16.42, "c": 4.165}, "sites": [["La", "8d", 0.1301, 0.1116, 0.2161], ["S", "4c", 0.0995, 0.25, 0.6591], ["S", "4c", 0.3939, 0.25, 0.1432], ["S", "8d", 0.1255, 0.5672, 0.2378]], "relaxed_in": "r²SCAN", "starting_structure": "a calculated one from the Materials Project"}, "ground_state": {"method": "r²SCAN", "program": "our DFT code", "energy_above_hull_meV_per_atom": 0, "magnetic_order": "none"}, "notes_on_the_results": {"notes": ["The supercell has 96 atoms, and its images lie 11.7 Å apart. In that cell, at one mean-value k-point, away from Γ, VASP relaxed six starting distortions with PBEsol, and then with r²SCAN the lowest that stayed localised. In r²SCAN, at that k-point, the undistorted cell's highest filled orbital is 89% on S and 11% on La, counting only what lies within spheres about the atoms. The hole's level is the energy of the highest filled orbital of the distorted, neutral cell.", "A localised hole is only metastable, and costs 0.06 eV more than a free one at the valence-band top. So the trapping energy is given as 0, though that cost is within this method's error. Its level lies 0.27 eV above that edge, and the distortion costs 0.33 eV.", "18% of its orbital is on one S, with 36% in all on three more S nearby. The first S's bond to S, of 2.10 Å, shortens by 0.05 Å, and its 4 bonds to La, of 3.04 to 3.15 Å, lengthen by between 0.01 and 0.08 Å.", "These energies already include pydefect's correction for the cell's small size, mostly for the ions' polarisation beyond it. It lowers the hole's energy by 0.11 eV and deepens its level by 0.23 eV, but those parts depend on the supercell, and only the totals belong to the crystal. The correction uses a high-frequency permittivity of 6.9 to 8.2 by axis, and a static permittivity of 16.3 to 19.6 by axis.", "The remaining notes are on the crystal's structure and ground state.", "The crystal's relaxation began in space group Pna2_1 with 24 atoms in the primitive cell, and ended within 0.03 Å of the higher symmetry of space group Pnma.", "At its size, the gap in r²SCAN is typically 20 to 40% too narrow, by our tests, and can be under half the real one."]}, "run_times": {"this_property": ["Our DFT code, r²SCAN single point (24 atoms, 16 k-points): 20 s on 4 vCPUs (AMD EPYC).", "Our DFT code, r²SCAN DFPT Γ-point phonons, permittivity and Born charges with their ground state (24 atoms, 40 k-points, further k-points of its own for the field's response): 2.6 min on 16 vCPUs (AMD EPYC).", "pydefect, finite-size charge corrections, 7 runs: 2 to 13 s each on 4 vCPUs (AMD EPYC), summing to 55 s."]}}